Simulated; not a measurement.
{"formula": "ZrRuAl", "space_group": "Cmcm", "property": "electric field gradients and quadrupole couplings", "method": {"name": "r²SCAN", "program": "dft", "known_error": "In our tests on 74 crystals, 83 quadrupole couplings of various elements lay typically 10% from the measured ones, and within 25% four times in five, though small ones can be far off."}, "notes": ["The gradients are for atoms at rest. Vzz is the tensor's principal value of largest size. A coupling is the size of eQVzz/h, for the isotope's tabulated quadrupole moment Q (Stone, IAEA, INDC(NDS)-0833, 2021)."], "caution": "Some of these results are doubtful; see the notes after them.", "structure": {"cell": {"a": 4.1, "b": 9.342, "c": 5.371}, "sites": [["Zr", "4c", 0, 0.2858, 0.25], ["Ru", "4c", 0, 0.5904, 0.25], ["Al", "4a", 0, 0, 0]], "relaxed_in": "r²SCAN", "starting_structure": "a calculated one from the Alexandria database"}, "values": {"sites": {"Zr": {"Vzz_1e21_V_per_m2": 7.35, "asymmetry": 0.21, "isotope": "91Zr", "quadrupole_coupling_size_MHz": 31.3, "highest_NQR_line_MHz": 9.3}, "Ru": {"Vzz_1e21_V_per_m2": -3.17, "asymmetry": 0.62, "isotope": "101Ru", "quadrupole_coupling_size_MHz": 35.3, "highest_NQR_line_MHz": 9.95}, "Al": {"Vzz_1e21_V_per_m2": 3.76, "asymmetry": 0.37, "Vzz_axis": "at 87° to its shortest bond (to Ru)", "isotope": "27Al", "quadrupole_coupling_size_MHz": 13.3, "highest_NQR_line_MHz": 3.9}}}, "ground_state": {"method": "r²SCAN", "program": "dft", "energy_above_hull_meV_per_atom": 65, "magnetic_order": "none"}, "notes_on_the_results": {"notes": ["By Löwdin's projections, Al's p orbital along the axis of Vzz holds 0.71 electrons, and the two across it 0.81 each on average. These counts move charge from anions to cations, so they compare only between sites with like neighbours, and to about 0.03 electron. In our tests an imbalance of under 0.2 electron followed the gradient poorly.", "At Zr and Ru, a coarser mesh of k-points may change the gradient by up to a quarter, or by 0.04 × 10²¹ V/m² where it is small."]}, "run_times": {"this_property": ["r²SCAN single point with electric field gradients (6 atoms, 3,960 k-points): 11 s on 16 vCPUs (AMD EPYC).", "r²SCAN single point with electric field gradients (6 atoms, 1,764 k-points): 12 s on 4 vCPUs (AMD EPYC).", "r²SCAN single point (6 atoms, 960 k-points): 8 s on 4 vCPUs (AMD EPYC).", "Together these used 4.3 vCPU-minutes."]}}